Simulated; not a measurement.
{"formula": "FrRb3Na2Bi2", "space_group": "P3m1", "property": "orbital make-up of the electronic states", "method": {"name": "r²SCAN+rVV10, with Löwdin's projections of the states", "program": "our DFT code", "known_error": "In our tests on 61 crystals, our DFT code and VASP agreed within 0.05 eV on a centre and 1 point on a share nine times in ten, but another choice of orbitals often changes a share by 10 to 60% of itself, and typically moves a centre by 0.1 eV, or by 0.3 for an early metal's d and 0.7 for a metal's p."}, "notes": ["Our DFT code projects the states on free atoms' orbitals, made orthogonal by Löwdin's method, and our own script averages over energy, so counts and shares are approximate.", "A shell's centre is the mean energy of the middle 80% of its filled states, over all its element's atoms, and its marks are the means around their 10% and 90% points. Its count includes its share of the bonds, so a formally empty shell has one too.", "Energies are from the valence-band top, and states are counted down to −17 eV. A shell may have gaps between its marks, so its centre is a mean and needn't be a level. Weight in a distant band can pull a mark far out, and the centre too.", "The shares of the highest filled and the lowest empty state are means over any states that are degenerate with them. Those within 0.3 eV can differ, since a flatter band nearby can outweigh that state.", "These states are calculated without spin–orbit coupling, which would split Bi 6p and Rb 4p, and could mix or swap the make-up of the band edges.", "The remaining notes are on the crystal's structure and ground state.", "Nearly all the compounds of Fr from which the hull is built are copies of like elements' compounds, so a missing competing phase is likelier than usual.", "Without spin–orbit coupling, the gap in r²SCAN+rVV10 of a compound of Pb, Bi or Po can be far wider than the real one, as it is in PbTe and Bi₂Te₃.", "With spin–orbit coupling a gap in r²SCAN+rVV10 is usually too narrow, so it needn't be nearer the real one than the gap without."], "caution": "Some of these results are doubtful; see the notes after them.", "structure": {"cell": {"a": 5.804, "c": 12.122}, "sites": [["Fr", "1a", 0, 0, 0], ["Rb", "1a", 0, 0, 0.3318], ["Rb", "1b", "1/3", "2/3", 0.4985], ["Rb", "1b", "1/3", "2/3", 0.8201], ["Na", "1c", "2/3", "1/3", 0.1796], ["Na", "1c", "2/3", "1/3", 0.6563], ["Bi", "1a", 0, 0, 0.6578], ["Bi", "1b", "1/3", "2/3", 0.1755]], "relaxed_in": "r²SCAN+rVV10", "starting_structure": "a guess, made by putting other elements into another crystal's structure, with its cell estimated from like compounds, by learned potentials and a fit to DFT's volumes"}, "values": {"filled_shells": {"Rb 4p": {"electrons_per_atom": 6.0, "centre_eV": -12.27, "lower_mark_eV": -12.5, "upper_mark_eV": -12.0}, "Bi 6s": {"electrons_per_atom": 1.8, "centre_eV": -9.15, "lower_mark_eV": -9.4, "upper_mark_eV": -8.4}, "Bi 6p": {"electrons_per_atom": 4.7, "centre_eV": -0.47, "lower_mark_eV": -1.2, "upper_mark_eV": -0.1}}, "shares_within_0.3_eV_of_the_valence_band_top_percent": {"Bi 6p": 91, "the rest": 9}, "shares_within_0.3_eV_of_the_conduction_band_bottom_percent": {"Bi 6s": 16, "Bi 6p": 14, "the rest": 70}, "shares_of_the_highest_filled_state_percent": {"Bi 6p": 95, "the rest": 5}, "shares_of_the_lowest_empty_state_percent": {"Bi 6s": 19, "the rest": 81}}, "ground_state": {"method": "r²SCAN+rVV10", "program": "our DFT code", "energy_above_hull_meV_per_atom": 11, "magnetic_order": "none"}, "notes_on_the_results": {"notes": ["The highest energy at which Rb 4p holds most of the states is −12.00 eV, and the next band begins 2.55 eV above that.", "At the conduction-band bottom the band is so light that few k-points lie near it, so the shares within 0.3 eV of it may be off by 10 points.", "The rest of the states lies in shells that aren't named, such as most elements' outer s, or in no orbital, as between the atoms. At the conduction-band bottom it is so large that the named shells are a poor description. Most metals' empty p shells aren't projected on, so their neighbours' counts and shares take in part of that weight."]}, "run_times": {"this_property": ["Our DFT code, r²SCAN+rVV10 single point with density of states (8 atoms, 108 k-points, 605-point k-mesh for the density of states): 19 s on 16 vCPUs (AMD EPYC)."]}}